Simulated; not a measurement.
{"material": "amorphous SiO₂/largely crystalline HfO₂ with an oxide layer of 75% Sc and 25% La", "family": "dipole layers between amorphous silica and largely crystalline hafnia", "design": {"dopant": "La", "codopant": "Sc", "share": 75}, "added_cations_1e14_per_cm2": {"La": 1.81, "Sc": 5.44}, "method": "Learned potentials made this structure. NEP89 quenched the two films, and PET-MAD relaxed them, and then, with every mass set to 25 u, melted the middle of the stack at 5000 K, held it at 3200 K for 4.5 ps, cooled it to 1400 K in 9 ps and then to 100 K, and relaxed it. r²SCAN at 500 eV (PAW, Γ point, dipole correction) then relaxed it for up to 12 steps, towards 0.12 eV/Å. Atoms tagged 0 stayed where the potentials put them, and those tagged 2 moved as one body. The undoped stacks' and crystalline oxides' values were calculated beforehand in the DFT code, with the same PAW files. A threshold shift is the vacuum step of a blank, which is the same stack with a layer of HfO₂, less this stack's.", "check_against_measurements": "This method missed its check: for six elements, differences between mean shifts were 0.32 V off, where 0.25 was allowed and predicting no change gives 0.44. That supports a large change's direction, and not its size. The other quantities are unchecked. Measured with Sc alone, in other stacks: −0.05 V for a whole film of its oxide, with fixed charge taken out (Adachi et al., ECS Transactions 11(4), 157, 2007).", "limits": "There is no silicon channel, gate metal or fixed charge, and the layer was put at the interface by hand. The potentials have no explicit long-range electrostatics. PET-MAD's energies favour large dipoles more than r²SCAN's do, so it probably exaggerates differences between layers. The slab's free faces can set its gap. The melt's height is fixed by an assumed volume for each oxide, which the added thickness mostly repeats.", "note": "This is one small glass. Its step scatters from glass to glass by 0.6 to 1.2 V, depending on the layer, so only the mean of many is a prediction. A state's shares are as the DFT code divides it among the atoms, and another division would give other shares.", "zero_of_the_shifts": "The blank only adds HfO₂ to HfO₂, which should shift nothing, yet its vacuum step lies 0.26 ± 0.05 V from that of the stack with no layer, for an unknown cause. So the zero of these shifts is unsure by about that much, and those from the blank were mostly more negative than the measured ones.", "threshold_shift_of_all_cells_V": {"mean": -0.344, "standard_error": 0.061, "cells": 128, "mean_from_the_stack_with_no_layer": -0.079}, "r2SCAN": {"vacuum_step_hafnia_less_silica_eV": -1.566, "slab_gap_eV": 4.116, "highest_filled_state_shares": {"O": 0.94, "Si": 0.0, "Hf": 0.02, "Sc": 0.01, "La": 0.03}, "lowest_empty_state_shares": {"O": 0.38, "Si": 0.0, "Hf": 0.61, "Sc": 0.01, "La": 0.0}, "threshold_shift_V": -0.057, "largest_force_left_eV_per_angstrom": 0.101, "dopants": {"La": {"effective_coordination_number": 3.37, "oxygen_bond_angstrom": 2.328, "share_of_its_oxygens_on_Si": 0.33, "share_of_its_oxygens_on_Hf": 0.56}, "Sc": {"effective_coordination_number": 4.87, "oxygen_bond_angstrom": 2.07, "share_of_its_oxygens_on_Si": 0.5, "share_of_its_oxygens_on_Hf": 0.57}}, "Si_O_Si_bridges": 41, "oxygens_on_one_Si": 14, "O_O_bonds": 0}, "structure_from_the_learned_potentials": {"cell_angstrom": [10.5, 10.5, 29.0], "elements": "O Si O Si O O O Si Si Si Si O O O O O O O Si O O O O O O O O Si Si O O O Si Si Si Si O O O O O Si O Si Si O O Si O O O Si Si Si O O Si O O O O O O O O O O Si Si O O Si O O O O Hf O Hf O Hf O O O O O O O Hf O O O O Hf O Hf Hf Hf Hf Hf O O O O O O O O Hf Hf O O O O O O O O Hf Hf O O Hf O Hf O O Hf O Hf O Hf O O Hf O Hf O Hf Hf O Hf O O Sc Sc O O Sc O O O O O O O Sc La La Sc Sc O O O", "tags": "11100011011101111000110011011101001011001111000111100000000100000100000112211211111112122112122122112222121111211122211212222222211211212212112211111111111111111111", "positions_angstrom": [[8.184, 5.57, 12.32], [1.957, 7.899, 15.438], [6.728, 2.402, 10.12], [8.991, 2.382, 6.477], [5.299, 9.043, 7.376], [9.316, 6.219, 5.391], [1.99, 2.136, 13.384], [9.359, 1.283, 11.309], [4.609, 7.704, 7.959], [2.952, 8.245, 12.561], [6.647, 2.324, 11.742], [2.978, 1.764, 10.886], [9.418, 9.768, 7.739], [10.478, 2.352, 11.119], [7.109, 5.303, 9.879], [3.143, 6.955, 11.59], [4.24, 5.28, 9.735], [3.86, 3.095, 8.264], [1.38, 1.75, 6.836], [6.755, 5.609, 5.384], [0.407, 7.957, 14.966], [4.664, 7.784, 9.573], [10.026, 8.776, 5.39], [5.055, 3.831, 6.125], [6.361, 3.878, 12.159], [8.757, 0.813, 9.893], [8.08, 2.36, 7.831], [4.416, 6.597, 10.641], [9.73, 5.981, 11.723], [9.846, 7.474, 12.284], [10.437, 7.407, 7.589], [8.147, 1.82, 12.276], [5.292, 5.45, 6.057], [2.692, 6.386, 6.408], [2.656, 0.915, 9.551], [8.342, 5.941, 9.017], [2.193, 6.65, 16.412], [9.594, 5.758, 10.079], [0.071, 2.704, 6.749], [8.96, 0.892, 5.773], [1.992, 4.172, 9.88], [1.075, 1.788, 14.689], [0.217, 4.893, 12.399], [0.668, 9.464, 10.965], [9.948, 10.167, 6.24], [8.339, 5.241, 7.576], [8.464, 3.611, 5.558], [7.556, 1.495, 9.069], [10.042, 10.349, 11.808], [0.135, 0.433, 14.525], [5.558, 1.394, 12.386], [4.161, 2.634, 6.742], [5.199, 0.071, 7.891], [8.218, 5.172, 5.957], [0.951, 0.298, 6.238], [2.693, 2.35, 6.071], [10.4, 7.28, 5.958], [2.547, 5.174, 7.501], [3.906, 0.121, 8.869], [10.395, 8.519, 9.953], [8.208, 7.57, 8.858], [5.4, 6.366, 7.424], [3.919, 6.022, 5.374], [6.625, 0.3, 8.599], [1.715, 1.569, 8.399], [5.657, 6.392, 11.702], [4.995, 1.237, 6.765], [9.597, 8.398, 8.588], [3.162, 4.442, 8.829], [3.12, 7.67, 7.302], [1.366, 6.71, 5.556], [6.829, 5.276, 11.473], [2.812, 2.728, 19.874], [1.794, 9.702, 23.622], [1.795, 6.204, 23.626], [9.709, 9.703, 16.707], [1.424, 6.327, 18.218], [1.793, 2.701, 23.622], [6.46, 9.699, 18.24], [8.154, 6.011, 19.146], [4.05, 1.129, 19.571], [0.073, 6.272, 20.006], [3.088, 3.898, 17.721], [2.188, 8.282, 18.771], [4.182, 0.252, 14.562], [4.199, 4.454, 21.613], [5.206, 7.943, 18.007], [9.449, 4.459, 21.611], [2.945, 7.952, 23.198], [5.395, 6.135, 19.903], [0.016, 9.763, 19.79], [9.453, 7.952, 21.613], [5.123, 1.153, 17.781], [2.942, 0.952, 23.195], [6.72, 0.954, 21.809], [9.478, 4.469, 19.53], [0.359, 9.702, 22.093], [5.61, 6.203, 22.097], [0.939, 9.68, 17.891], [9.128, 7.945, 19.524], [9.446, 0.958, 21.61], [1.474, 4.454, 21.808], [9.486, 9.706, 23.561], [9.484, 2.706, 23.562], [5.796, 4.462, 17.86], [9.487, 6.204, 23.568], [8.267, 8.741, 14.458], [0.09, 2.648, 19.985], [8.919, 7.773, 16.144], [6.684, 2.613, 17.799], [6.724, 4.455, 21.807], [2.885, 5.944, 19.501], [5.426, 2.662, 19.892], [5.09, 9.805, 19.861], [4.196, 0.953, 21.612], [7.046, 6.203, 23.625], [4.236, 9.704, 23.57], [1.465, 8.893, 12.284], [4.172, 4.376, 19.366], [8.191, 0.954, 23.194], [7.792, 0.806, 17.9], [4.236, 6.201, 23.566], [8.196, 7.953, 23.197], [1.479, 7.953, 21.806], [2.942, 4.451, 23.196], [7.043, 2.706, 23.624], [6.726, 7.952, 21.808], [5.606, 2.705, 22.096], [7.045, 9.702, 23.623], [9.156, 0.976, 19.486], [10.448, 1.266, 17.859], [5.607, 9.702, 22.097], [2.491, 0.611, 18.357], [7.975, 9.71, 19.817], [0.356, 2.704, 22.093], [2.272, 9.309, 16.249], [8.194, 4.454, 23.196], [1.47, 0.953, 21.806], [1.592, 2.693, 18.217], [0.358, 6.204, 22.097], [7.8, 8.129, 17.922], [6.49, 6.398, 17.915], [4.201, 7.959, 21.615], [4.233, 2.703, 23.565], [3.594, 0.462, 16.323], [9.249, 1.107, 16.171], [1.742, 10.188, 10.085], [8.149, 2.946, 19.176], [1.48, 3.398, 11.584], [10.344, 2.78, 15.151], [2.028, 1.755, 16.055], [9.463, 5.891, 15.965], [0.422, 4.445, 18.114], [6.128, 9.77, 16.271], [4.072, 9.349, 12.32], [7.731, 2.748, 16.123], [10.01, 9.04, 13.559], [8.804, 4.404, 14.632], [5.845, 8.703, 14.508], [3.732, 0.856, 12.698], [3.953, 7.743, 19.567], [6.912, 6.784, 15.964], [2.987, 7.804, 14.145], [10.373, 7.717, 17.903]]}, "structure_after_r2SCAN": {"cell_angstrom": [10.5, 10.5, 29.0], "elements": "O Si O Si O O O Si Si Si Si O O O O O O O Si O O O O O O O O Si Si O O O Si Si Si Si O O O O O Si O Si Si O O Si O O O Si Si Si O O Si O O O O O O O O O O Si Si O O Si O O O O Hf O Hf O Hf O O O O O O O Hf O O O O Hf O Hf Hf Hf Hf Hf O O O O O O O O Hf Hf O O O O O O O O Hf Hf O O Hf O Hf O O Hf O Hf O Hf O O Hf O Hf O Hf Hf O Hf O O Sc Sc O O Sc O O O O O O O Sc La La Sc Sc O O O", "tags": "11100011011101111000110011011101001011001111000111100000000100000100000112211211111112122112122122112222121111211122211212222222211211212212112211111111111111111111", "positions_angstrom": [[8.18, 5.593, 12.291], [1.963, 7.666, 15.318], [6.757, 2.405, 10.114], [8.991, 2.382, 6.477], [5.299, 9.043, 7.376], [9.316, 6.219, 5.391], [2.034, 2.03, 13.34], [9.391, 1.255, 11.296], [4.609, 7.704, 7.959], [2.965, 8.154, 12.489], [6.671, 2.301, 11.728], [3.032, 1.818, 10.84], [9.418, 9.768, 7.739], [10.528, 2.299, 11.105], [7.101, 5.309, 9.873], [3.091, 6.874, 11.496], [4.283, 5.245, 9.703], [3.86, 3.095, 8.264], [1.38, 1.75, 6.836], [6.755, 5.609, 5.384], [0.41, 7.739, 14.848], [4.679, 7.765, 9.571], [10.026, 8.776, 5.39], [5.055, 3.831, 6.125], [6.401, 3.855, 12.164], [8.764, 0.798, 9.889], [8.08, 2.36, 7.831], [4.413, 6.559, 10.61], [9.737, 5.955, 11.693], [9.886, 7.457, 12.201], [10.437, 7.407, 7.589], [8.188, 1.826, 12.27], [5.292, 5.45, 6.057], [2.692, 6.386, 6.408], [2.671, 0.939, 9.541], [8.342, 5.941, 9.017], [2.212, 6.406, 16.255], [9.6, 5.73, 10.054], [0.071, 2.704, 6.749], [8.96, 0.892, 5.773], [1.998, 4.198, 9.892], [1.181, 1.621, 14.668], [0.171, 4.825, 12.381], [0.689, 9.454, 10.967], [9.948, 10.167, 6.24], [8.339, 5.241, 7.576], [8.464, 3.611, 5.558], [7.567, 1.485, 9.063], [10.042, 10.315, 11.809], [0.291, 0.234, 14.503], [5.594, 1.346, 12.347], [4.161, 2.634, 6.742], [5.199, 0.071, 7.891], [8.218, 5.172, 5.957], [0.951, 0.298, 6.238], [2.693, 2.35, 6.071], [10.4, 7.28, 5.958], [2.547, 5.174, 7.501], [3.906, 0.121, 8.869], [10.448, 8.536, 9.914], [8.208, 7.57, 8.858], [5.4, 6.366, 7.424], [3.919, 6.022, 5.374], [6.625, 0.3, 8.599], [1.715, 1.569, 8.399], [5.629, 6.353, 11.71], [4.995, 1.237, 6.765], [9.597, 8.398, 8.588], [3.162, 4.442, 8.829], [3.12, 7.67, 7.302], [1.366, 6.71, 5.556], [6.827, 5.264, 11.462], [2.824, 2.52, 19.57], [1.778, 9.445, 23.465], [1.779, 5.948, 23.469], [9.74, 9.453, 16.622], [1.517, 5.909, 18.067], [1.777, 2.445, 23.466], [6.448, 9.392, 18.129], [8.13, 5.732, 18.946], [4.041, 0.911, 19.411], [0.062, 5.978, 19.843], [2.775, 4.11, 17.669], [2.183, 7.956, 18.592], [4.101, 0.141, 14.406], [4.183, 4.198, 21.456], [5.228, 7.644, 17.936], [9.433, 4.203, 21.454], [2.929, 7.696, 23.041], [5.402, 5.857, 19.756], [0.023, 9.479, 19.643], [9.437, 7.695, 21.456], [5.042, 1.104, 17.628], [2.926, 0.696, 23.038], [6.704, 0.698, 21.652], [9.423, 4.197, 19.38], [0.343, 9.446, 21.936], [5.594, 5.947, 21.94], [0.988, 9.381, 17.771], [9.176, 7.65, 19.34], [9.43, 0.702, 21.453], [1.458, 4.198, 21.651], [9.47, 9.45, 23.404], [9.468, 2.45, 23.405], [5.714, 4.207, 17.67], [9.471, 5.947, 23.411], [8.263, 8.725, 14.422], [0.092, 2.399, 19.83], [8.94, 7.534, 16.007], [6.68, 2.38, 17.633], [6.708, 4.199, 21.65], [2.865, 5.75, 19.555], [5.402, 2.456, 19.785], [5.107, 9.583, 19.697], [4.18, 0.697, 21.455], [7.03, 5.947, 23.468], [4.22, 9.448, 23.413], [1.505, 8.868, 12.268], [4.14, 4.195, 19.236], [8.175, 0.698, 23.037], [7.731, 0.518, 17.713], [4.22, 5.945, 23.409], [8.18, 7.696, 23.04], [1.463, 7.697, 21.65], [2.926, 4.195, 23.04], [7.027, 2.449, 23.467], [6.71, 7.696, 21.651], [5.59, 2.448, 21.939], [7.029, 9.446, 23.466], [9.136, 0.695, 19.324], [10.429, 1.042, 17.719], [5.591, 9.446, 21.94], [2.487, 0.3, 18.248], [7.992, 9.438, 19.659], [0.34, 2.448, 21.936], [2.288, 9.069, 16.115], [8.178, 4.198, 23.039], [1.454, 0.697, 21.649], [1.528, 2.498, 17.998], [0.342, 5.948, 21.94], [7.803, 7.871, 17.762], [6.476, 6.125, 17.726], [4.185, 7.703, 21.458], [4.217, 2.447, 23.408], [3.713, 0.136, 16.23], [9.275, 0.853, 16.056], [1.772, 10.238, 10.155], [8.125, 2.644, 19.04], [1.524, 3.366, 11.581], [10.405, 2.556, 15.109], [2.131, 1.638, 16.034], [9.345, 5.645, 15.716], [0.251, 4.159, 17.9], [5.682, 9.547, 16.252], [4.141, 9.199, 12.244], [7.75, 2.494, 15.975], [10.049, 8.965, 13.539], [8.846, 4.086, 14.391], [5.852, 8.538, 14.352], [3.748, 0.762, 12.597], [3.922, 7.495, 19.447], [6.833, 6.684, 15.783], [3.01, 7.627, 14.035], [10.383, 7.372, 17.713]]}, "run_times": ["melt and quench of 2 cells with the learned potential PET-MAD, 64 runs (164 atoms): 1,986 to 5,424 s each on 4 vCPUs (AMD EPYC, Intel Xeon).", "r²SCAN relaxation, 128 runs (164 atoms): 110 to 802 s each on 16 vCPUs (AMD EPYC, Intel Xeon).", "HSE06 single point, 4 runs (164 atoms): 373 to 626 s each on 16 vCPUs (AMD EPYC, Intel Xeon)."]}